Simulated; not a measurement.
{"material": "amorphous Hf₀.₅Sr₀.₅O₁.₂₉N₀.₁₄ on GaN", "family": "amorphous insulators on GaN and silicon carbide", "design": {"channel": "GaN", "host": "Hf", "guest": "Sr", "share": 0.5, "nitrogen": 0.1}, "what": "one periodic stack of amorphous Hf₀.₅Sr₀.₅O₁.₂₉N₀.₁₄ and GaN(0001), with two interfaces", "formula": "Ga120Hf22Sr22H18N128O63", "method": "Quenched from the melt with the learned potential PET-MAD, and partly relaxed in r²SCAN with the channel's inner planes held. The barriers use this stack's line-up, HSE06 edges for the channel, and dielectric-dependent PBE0 edges for the vibrating glass. The channel is two mirrored halves, whose backs are capped with hydrogen and face each other across a gap.", "check_against_measurements": {"summary": "Barriers for holes were compared with 18 photoemission values from three groups, mostly of simple oxides on GaN. A change of insulator within one group's values was 0.63 eV off, against 1.03 eV for predicting no change, but among the metal oxides alone it was hardly better than predicting no change. Barriers for electrons failed the same check (1.6 eV off, no better than no change), and oxynitrides, the interface's own dipole and the other properties are unchecked.", "properties": {"barrier for holes": {"bar": "missed, with an error in a change of 0.63 eV, where 0.5 was allowed and predicting no change gives 1.03", "least_change_taken_as_resolved": "0.65 eV"}}, "failed": {"barrier for electrons": "an error in a change of 1.63 eV, against a bar of 0.50 and 1.60 for predicting no change"}}, "known_limit": "Against 12 measured cases on GaN and SiC, ten of this method's conduction edges were within about 0.8 eV, as often high as low. MgO's was about 3 eV too low, and that of an oxide of Al and Ti 1.5 eV too high. So a change in the barrier for electrons between insulators was no better than predicting none.", "caveats": ["By our own rule, a cell is partly crystallised if its cations' strongest Bragg peak is over half a perfect crystal's. Glassy ones have 0.15 to 0.4 of it, and some lie between.", "The hybrid's gaps of these glasses can miss those of real films by about 2 eV either way. Silica's is 9.9 eV against a measured 8.9 (Afanas'ev and Stesmans, 2000), and MgO's barriers on GaN are 2.3 eV for holes and 0.1 for electrons, against a measured 1.2 and 2.8 (Supardan and colleagues, 2019)."], "against_photoemission": "This very pair wasn't compared. In the check's HfO₂ on GaN, the barrier for holes is 0.31 eV above the median of 2 series of measurements (whose values span 1.3 eV). Nitrogen moves the valence edge, and this design may miss by another amount.", "quench_ps": 13.8, "partly_crystallised": false, "strongest_bragg_peak_of_the_cations": 0.238, "barriers_ev": {"electrons": 1.921, "holes": -0.352}, "r2scan_gap_at_one_k_point_ev": 1.389, "largest_force_left_ev_angstrom": 0.223, "structure_from_learned_potential": {"lattice_angstrom": [[9.567, 5.524, 0.0], [-9.567, 5.524, 0.0], [0.0, 0.0, 48.464]], "sites_fractional": [["Ga", 0.005, 0.501, 0.5809], ["Ga", 0.1676, 0.8402, 0.5796], ["Ga", 0.9989, 0.0001, 0.5807], ["Ga", 0.1665, 0.3345, 0.5806], ["Ga", 0.3346, 0.6708, 0.5704], ["Ga", 0.3324, 0.1691, 0.5796], ["Ga", 0.5025, 0.5039, 0.5789], ["Ga", 0.667, 0.8358, 0.5799], ["Ga", 0.4936, 0.0022, 0.5775], ["Ga", 0.6649, 0.334, 0.5707], ["Ga", 0.8374, 0.672, 0.5811], ["Ga", 0.8282, 0.1666, 0.5801], ["N", 0.1668, 0.6718, 0.5657], ["N", 0.3291, 0.0033, 0.5642], ["N", 0.1643, 0.1683, 0.5664], ["N", 0.3331, 0.5011, 0.5657], ["N", 0.5024, 0.837, 0.5644], ["N", 0.4991, 0.3371, 0.5647], ["N", 0.6699, 0.67, 0.5667], ["N", 0.8327, 0.0016, 0.5665], ["N", 0.6644, 0.167, 0.5644], ["N", 0.8358, 0.5028, 0.5671], ["N", 0.9994, 0.8345, 0.5659], ["N", 0.9991, 0.3322, 0.5668], ["Ga", 0.1646, 0.6678, 0.5247], ["Ga", 0.3322, 0.0003, 0.5249], ["Ga", 0.1656, 0.1661, 0.5261], ["Ga", 0.3327, 0.4976, 0.5246], ["Ga", 0.5028, 0.8356, 0.5241], ["Ga", 0.4975, 0.333, 0.5242], ["Ga", 0.6679, 0.6677, 0.526], ["Ga", 0.8341, 0.0003, 0.5261], ["Ga", 0.6671, 0.1651, 0.5241], ["Ga", 0.8359, 0.5029, 0.5252], ["Ga", 0.0001, 0.8343, 0.5258], ["Ga", 0.9999, 0.3326, 0.5262], ["N", 0.0, 0.5, 0.5121], ["N", 0.1667, 0.8333, 0.5121], ["N", 0.0, 0.0, 0.5121], ["N", 0.1667, 0.3333, 0.5121], ["N", 0.3333, 0.6667, 0.5121], ["N", 0.3333, 0.1667, 0.5121], ["N", 0.5, 0.5, 0.5121], ["N", 0.6667, 0.8333, 0.5121], ["N", 0.5, 0.0, 0.5121], ["N", 0.6667, 0.3333, 0.5121], ["N", 0.8333, 0.6667, 0.5121], ["N", 0.8333, 0.1667, 0.5121], ["Ga", 0.0, 0.5, 0.4718], ["Ga", 0.1667, 0.8333, 0.4718], ["Ga", 0.0, 0.0, 0.4718], ["Ga", 0.1667, 0.3333, 0.4718], ["Ga", 0.3333, 0.6667, 0.4718], ["Ga", 0.3333, 0.1667, 0.4718], ["Ga", 0.5, 0.5, 0.4718], ["Ga", 0.6667, 0.8333, 0.4718], ["Ga", 0.5, 0.0, 0.4718], ["Ga", 0.6667, 0.3333, 0.4718], ["Ga", 0.8333, 0.6667, 0.4718], ["Ga", 0.8333, 0.1667, 0.4718], ["N", 0.1667, 0.6667, 0.4586], ["N", 0.3333, 1.0, 0.4586], ["N", 0.1667, 0.1667, 0.4586], ["N", 0.3333, 0.5, 0.4586], ["N", 0.5, 0.8333, 0.4586], ["N", 0.5, 0.3333, 0.4586], ["N", 0.6667, 0.6667, 0.4586], ["N", 0.8333, 1.0, 0.4586], ["N", 0.6667, 0.1667, 0.4586], ["N", 0.8333, 0.5, 0.4586], ["N", 0.0, 0.8333, 0.4586], ["N", 1.0, 0.3333, 0.4586], ["Ga", 0.1667, 0.6667, 0.4182], ["Ga", 0.3333, 1.0, 0.4182], ["Ga", 0.1667, 0.1667, 0.4182], ["Ga", 0.3333, 0.5, 0.4182], ["Ga", 0.5, 0.8333, 0.4182], ["Ga", 0.5, 0.3333, 0.4182], ["Ga", 0.6667, 0.6667, 0.4182], ["Ga", 0.8333, 1.0, 0.4182], ["Ga", 0.6667, 0.1667, 0.4182], ["Ga", 0.8333, 0.5, 0.4182], ["Ga", 0.0, 0.8333, 0.4182], ["Ga", 1.0, 0.3333, 0.4182], ["N", 0.0, 0.5, 0.405], ["N", 0.1667, 0.8333, 0.405], ["N", 0.0, 0.0, 0.405], ["N", 0.1667, 0.3333, 0.405], ["N", 0.3333, 0.6667, 0.405], ["N", 0.3333, 0.1667, 0.405], ["N", 0.5, 0.5, 0.405], ["N", 0.6667, 0.8333, 0.405], ["N", 0.5, 0.0, 0.405], ["N", 0.6667, 0.3333, 0.405], ["N", 0.8333, 0.6667, 0.405], ["N", 0.8333, 0.1667, 0.405], ["Ga", 0.0, 0.5, 0.3646], ["Ga", 0.1667, 0.8333, 0.3646], ["Ga", 0.0, 0.0, 0.3646], ["Ga", 0.1667, 0.3333, 0.3646], ["Ga", 0.3333, 0.6667, 0.3646], ["Ga", 0.3333, 0.1667, 0.3646], ["Ga", 0.5, 0.5, 0.3646], ["Ga", 0.6667, 0.8333, 0.3646], ["Ga", 0.5, 0.0, 0.3646], ["Ga", 0.6667, 0.3333, 0.3646], ["Ga", 0.8333, 0.6667, 0.3646], ["Ga", 0.8333, 0.1667, 0.3646], ["N", 0.1667, 0.6667, 0.3514], ["N", 0.3333, 1.0, 0.3514], ["N", 0.1667, 0.1667, 0.3514], ["N", 0.3333, 0.5, 0.3514], ["N", 0.5, 0.8333, 0.3514], ["N", 0.5, 0.3333, 0.3514], ["N", 0.6667, 0.6667, 0.3514], ["N", 0.8333, 1.0, 0.3514], ["N", 0.6667, 0.1667, 0.3514], ["N", 0.8333, 0.5, 0.3514], ["N", 0.0, 0.8333, 0.3514], ["N", 1.0, 0.3333, 0.3514], ["H", 0.3333, 1.0, 0.3303], ["H", 0.1667, 0.1667, 0.3303], ["H", 0.3333, 0.5, 0.3303], ["H", 0.5, 0.8333, 0.3303], ["H", 0.6667, 0.6667, 0.3303], ["H", 0.6667, 0.1667, 0.3303], ["H", 0.8333, 0.5, 0.3303], ["H", 0.0, 0.8333, 0.3303], ["H", 1.0, 0.3333, 0.3303], ["Ga", 0.9998, 0.5021, 0.9982], ["Ga", 0.1693, 0.8354, 0.9987], ["Ga", 0.0025, 0.0007, 0.9978], ["Ga", 0.164, 0.3282, 0.9985], ["Ga", 0.332, 0.6669, 0.9985], ["Ga", 0.3315, 0.169, 0.9992], ["Ga", 0.5, 0.5005, 0.0069], ["Ga", 0.6615, 0.8299, 0.0004], ["Ga", 0.498, 0.9964, 0.0011], ["Ga", 0.6736, 0.342, 0.0003], ["Ga", 0.8369, 0.6724, 0.0012], ["Ga", 0.8334, 0.1667, 0.0066], ["N", 0.1665, 0.6665, 0.0124], ["N", 0.3347, 0.0043, 0.0129], ["N", 0.1651, 0.1657, 0.0134], ["N", 0.3302, 0.4979, 0.0124], ["N", 0.4969, 0.8303, 0.0143], ["N", 0.5014, 0.3331, 0.0133], ["N", 0.6675, 0.667, 0.0143], ["N", 0.8328, 0.9978, 0.0124], ["N", 0.6663, 0.1692, 0.013], ["N", 0.8376, 0.5054, 0.014], ["N", 0.0038, 0.838, 0.013], ["N", 0.0009, 0.3353, 0.0128], ["Ga", 0.1667, 0.6671, 0.0528], ["Ga", 0.3327, 0.0002, 0.0532], ["Ga", 0.1663, 0.1662, 0.0532], ["Ga", 0.3311, 0.5001, 0.0538], ["Ga", 0.499, 0.8324, 0.0538], ["Ga", 0.4997, 0.3313, 0.0542], ["Ga", 0.6684, 0.6679, 0.0547], ["Ga", 0.834, 0.9982, 0.0539], ["Ga", 0.6651, 0.1668, 0.0543], ["Ga", 0.8348, 0.5011, 0.0537], ["Ga", 0.0017, 0.8347, 0.0532], ["Ga", 0.0021, 0.3359, 0.0539], ["N", 0.0, 0.5, 0.0668], ["N", 0.1667, 0.8333, 0.0668], ["N", 0.0, 0.0, 0.0668], ["N", 0.1667, 0.3333, 0.0668], ["N", 0.3333, 0.6667, 0.0668], ["N", 0.3333, 0.1667, 0.0668], ["N", 0.5, 0.5, 0.0668], ["N", 0.6667, 0.8333, 0.0668], ["N", 0.5, 0.0, 0.0668], ["N", 0.6667, 0.3333, 0.0668], ["N", 0.8333, 0.6667, 0.0668], ["N", 0.8333, 0.1667, 0.0668], ["Ga", 0.0, 0.5, 0.1072], ["Ga", 0.1667, 0.8333, 0.1072], ["Ga", 0.0, 0.0, 0.1072], ["Ga", 0.1667, 0.3333, 0.1072], ["Ga", 0.3333, 0.6667, 0.1072], ["Ga", 0.3333, 0.1667, 0.1072], ["Ga", 0.5, 0.5, 0.1072], ["Ga", 0.6667, 0.8333, 0.1072], ["Ga", 0.5, 0.0, 0.1072], ["Ga", 0.6667, 0.3333, 0.1072], ["Ga", 0.8333, 0.6667, 0.1072], ["Ga", 0.8333, 0.1667, 0.1072], ["N", 0.1667, 0.6667, 0.1204], ["N", 0.3333, 1.0, 0.1204], ["N", 0.1667, 0.1667, 0.1204], ["N", 0.3333, 0.5, 0.1204], ["N", 0.5, 0.8333, 0.1204], ["N", 0.5, 0.3333, 0.1204], ["N", 0.6667, 0.6667, 0.1204], ["N", 0.8333, 1.0, 0.1204], ["N", 0.6667, 0.1667, 0.1204], ["N", 0.8333, 0.5, 0.1204], ["N", 0.0, 0.8333, 0.1204], ["N", 1.0, 0.3333, 0.1204], ["Ga", 0.1667, 0.6667, 0.1608], ["Ga", 0.3333, 1.0, 0.1608], ["Ga", 0.1667, 0.1667, 0.1608], ["Ga", 0.3333, 0.5, 0.1608], ["Ga", 0.5, 0.8333, 0.1608], ["Ga", 0.5, 0.3333, 0.1608], ["Ga", 0.6667, 0.6667, 0.1608], ["Ga", 0.8333, 1.0, 0.1608], ["Ga", 0.6667, 0.1667, 0.1608], ["Ga", 0.8333, 0.5, 0.1608], ["Ga", 0.0, 0.8333, 0.1608], ["Ga", 1.0, 0.3333, 0.1608], ["N", 0.0, 0.5, 0.174], ["N", 0.1667, 0.8333, 0.174], ["N", 0.0, 0.0, 0.174], ["N", 0.1667, 0.3333, 0.174], ["N", 0.3333, 0.6667, 0.174], ["N", 0.3333, 0.1667, 0.174], ["N", 0.5, 0.5, 0.174], ["N", 0.6667, 0.8333, 0.174], ["N", 0.5, 0.0, 0.174], ["N", 0.6667, 0.3333, 0.174], ["N", 0.8333, 0.6667, 0.174], ["N", 0.8333, 0.1667, 0.174], ["Ga", 0.0, 0.5, 0.2144], ["Ga", 0.1667, 0.8333, 0.2144], ["Ga", 0.0, 0.0, 0.2144], ["Ga", 0.1667, 0.3333, 0.2144], ["Ga", 0.3333, 0.6667, 0.2144], ["Ga", 0.3333, 0.1667, 0.2144], ["Ga", 0.5, 0.5, 0.2144], ["Ga", 0.6667, 0.8333, 0.2144], ["Ga", 0.5, 0.0, 0.2144], ["Ga", 0.6667, 0.3333, 0.2144], ["Ga", 0.8333, 0.6667, 0.2144], ["Ga", 0.8333, 0.1667, 0.2144], ["N", 0.1667, 0.6667, 0.2276], ["N", 0.3333, 1.0, 0.2276], ["N", 0.1667, 0.1667, 0.2276], ["N", 0.3333, 0.5, 0.2276], ["N", 0.5, 0.8333, 0.2276], ["N", 0.5, 0.3333, 0.2276], ["N", 0.6667, 0.6667, 0.2276], ["N", 0.8333, 1.0, 0.2276], ["N", 0.6667, 0.1667, 0.2276], ["N", 0.8333, 0.5, 0.2276], ["N", 0.0, 0.8333, 0.2276], ["N", 1.0, 0.3333, 0.2276], ["H", 0.3333, 1.0, 0.2486], ["H", 0.1667, 0.1667, 0.2486], ["H", 0.3333, 0.5, 0.2486], ["H", 0.5, 0.8333, 0.2486], ["H", 0.6667, 0.6667, 0.2486], ["H", 0.6667, 0.1667, 0.2486], ["H", 0.8333, 0.5, 0.2486], ["H", 0.0, 0.8333, 0.2486], ["H", 1.0, 0.3333, 0.2486], ["O", 0.2296, 0.3129, 0.9083], ["O", 0.0324, 0.1248, 0.8376], ["O", 0.5052, 0.1171, 0.668], ["Sr", 0.737, 0.5744, 0.7131], ["Hf", 0.6543, 0.4458, 0.8184], ["Sr", 0.1582, 0.4845, 0.9314], ["O", 0.074, 0.8649, 0.7254], ["O", 0.1783, 0.1727, 0.7285], ["Hf", 0.6003, 0.2531, 0.766], ["O", 0.7618, 0.0539, 0.6694], ["O", 0.3335, 0.9792, 0.833], ["O", 0.5562, 0.7402, 0.7594], ["Hf", 0.1519, 0.4965, 0.7728], ["Hf", 0.0853, 0.2296, 0.874], ["N", 0.953, 0.3026, 0.874], ["O", 0.164, 0.6858, 0.7795], ["O", 0.4988, 0.4993, 0.6166], ["Sr", 0.0374, 0.13, 0.7676], ["Sr", 0.1765, 0.7203, 0.8301], ["O", 0.9842, 0.4943, 0.9606], ["O", 0.948, 0.5766, 0.7298], ["O", 0.678, 0.9724, 0.9204], ["O", 0.1314, 0.4884, 0.8171], ["N", 0.2973, 0.2195, 0.6757], ["Hf", 0.0099, 0.8455, 0.6433], ["O", 0.6896, 0.7552, 0.695], ["O", 0.6757, 0.2702, 0.8064], ["Hf", 0.7746, 0.1184, 0.8914], ["Hf", 0.8069, 0.9556, 0.6976], ["Hf", 0.2396, 0.3465, 0.7037], ["O", 0.8554, 0.6803, 0.6194], ["O", 0.9882, 0.9832, 0.6188], ["O", 0.1925, 0.9095, 0.669], ["Sr", 0.2511, 0.132, 0.8165], ["N", 0.3892, 0.6959, 0.8443], ["O", 0.2842, 0.3584, 0.8545], ["Hf", 0.3251, 0.5025, 0.8271], ["Sr", 0.2331, 0.6082, 0.6468], ["Hf", 0.3489, 0.3476, 0.6397], ["N", 0.2864, 0.7822, 0.7133], ["O", 0.1488, 0.3082, 0.9613], ["O", 0.8433, 0.5939, 0.828], ["Sr", 0.901, 0.2622, 0.8187], ["Sr", 0.8626, 0.8981, 0.8239], ["Hf", 0.1906, 0.8432, 0.9222], ["O", 0.8489, 0.0056, 0.7373], ["O", 0.5221, 0.6984, 0.906], ["O", 0.4632, 0.8432, 0.6644], ["O", 0.8384, 0.6862, 0.9634], ["O", 0.9804, 0.9725, 0.6767], ["N", 0.3457, 0.1869, 0.6177], ["O", 0.7092, 0.5146, 0.9118], ["Sr", 0.8189, 0.4506, 0.8762], ["Sr", 0.5219, 0.1733, 0.9386], ["O", 0.4649, 0.4186, 0.7168], ["O", 0.5165, 0.5181, 0.8161], ["Hf", 0.1684, 0.1608, 0.9376], ["O", 0.9592, 0.0766, 0.9009], ["O", 0.0447, 0.2637, 0.6922], ["O", 0.6491, 0.2981, 0.7242], ["O", 0.5525, 0.0418, 0.7659], ["Sr", 0.8131, 0.8519, 0.9291], ["Sr", 0.4848, 0.4704, 0.8896], ["O", 0.6831, 0.4706, 0.7738], ["Hf", 0.622, 0.9797, 0.6372], ["Sr", 0.9135, 0.3487, 0.7165], ["Sr", 0.9419, 0.6829, 0.7738], ["Hf", 0.1667, 0.0343, 0.7006], ["O", 0.1681, 0.8582, 0.618], ["O", 0.6384, 0.8018, 0.9638], ["O", 0.1862, 0.8459, 0.9615], ["O", 0.9187, 0.6947, 0.6731], ["Sr", 0.2776, 0.93, 0.7577], ["Sr", 0.4474, 0.6765, 0.7116], ["Sr", 0.454, 0.1087, 0.8725], ["O", 0.6092, 0.948, 0.7161], ["O", 0.6757, 0.2225, 0.8999], ["O", 0.0118, 0.6629, 0.913], ["Hf", 0.8412, 0.5412, 0.9419], ["N", 0.4746, 0.9922, 0.615], ["O", 0.367, 0.0728, 0.7149], ["O", 0.2296, 0.0363, 0.9123], ["O", 0.644, 0.8338, 0.6178], ["O", 0.792, 0.1503, 0.6172], ["O", 0.5793, 0.3556, 0.8553], ["O", 0.1925, 0.3486, 0.6189], ["O", 0.2543, 0.3964, 0.789], ["Hf", 0.4484, 0.9514, 0.6972], ["O", 0.9681, 0.336, 0.7677], ["O", 0.0488, 0.9331, 0.7925], ["N", 0.3675, 0.8504, 0.9066], ["O", 0.3359, 0.664, 0.9606], ["O", 0.0077, 0.0099, 0.9598], ["Hf", 0.5007, 0.8291, 0.9407], ["O", 0.0314, 0.5114, 0.6172], ["Sr", 0.4647, 0.4777, 0.7648], ["Hf", 0.4935, 0.2747, 0.6948], ["Hf", 0.6644, 0.9412, 0.7575], ["Sr", 0.9878, 0.175, 0.6455], ["O", 0.6892, 0.3687, 0.9631], ["Hf", 0.4865, 0.8102, 0.8781], ["Sr", 0.6556, 0.6585, 0.6485], ["O", 0.5074, 0.9846, 0.9638], ["O", 0.2394, 0.477, 0.7354], ["O", 0.0445, 0.5337, 0.6791], ["O", 0.4146, 0.2093, 0.7758], ["O", 0.7718, 0.0083, 0.7938], ["O", 0.34, 0.4886, 0.6706], ["Hf", 0.3506, 0.034, 0.6382], ["Hf", 0.0821, 0.7029, 0.7017], ["N", 0.6449, 0.995, 0.8615], ["Sr", 0.5411, 0.9826, 0.816], ["Sr", 0.8494, 0.4748, 0.6469], ["O", 0.3323, 0.195, 0.9614], ["O", 0.6218, 0.4288, 0.6694]]}, "structure_after_r2scan": {"lattice_angstrom": [[9.567, 5.524, 0.0], [-9.567, 5.524, 0.0], [0.0, 0.0, 48.464]], "sites_fractional": [["Ga", 0.008, 0.5013, 0.5813], ["Ga", 0.1683, 0.8402, 0.5799], ["Ga", 0.9999, 0.9999, 0.5811], ["Ga", 0.1686, 0.334, 0.581], ["Ga", 0.3358, 0.6715, 0.5715], ["Ga", 0.3342, 0.1686, 0.5796], ["Ga", 0.5042, 0.5037, 0.5793], ["Ga", 0.6687, 0.836, 0.5802], ["Ga", 0.4937, 0.0, 0.5782], ["Ga", 0.6651, 0.3334, 0.5718], ["Ga", 0.838, 0.6724, 0.5815], ["Ga", 0.8289, 0.1663, 0.5803], ["N", 0.1682, 0.6725, 0.5656], ["N", 0.3303, 0.0025, 0.5643], ["N", 0.1657, 0.1679, 0.5664], ["N", 0.3345, 0.5016, 0.566], ["N", 0.5043, 0.8363, 0.5645], ["N", 0.5005, 0.3376, 0.5646], ["N", 0.6707, 0.6701, 0.5667], ["N", 0.834, 0.0018, 0.5665], ["N", 0.6643, 0.1663, 0.5647], ["N", 0.8369, 0.5023, 0.5674], ["N", 0.0002, 0.8345, 0.5659], ["N", 0.0008, 0.3318, 0.5669], ["Ga", 0.1651, 0.6681, 0.525], ["Ga", 0.3322, 0.0002, 0.5252], ["Ga", 0.1656, 0.166, 0.5264], ["Ga", 0.3329, 0.4978, 0.5251], ["Ga", 0.5028, 0.8354, 0.5245], ["Ga", 0.498, 0.3332, 0.5246], ["Ga", 0.668, 0.6678, 0.5263], ["Ga", 0.8342, 0.0003, 0.5264], ["Ga", 0.6668, 0.1651, 0.5246], ["Ga", 0.8359, 0.5029, 0.5257], ["Ga", 0.0001, 0.8343, 0.5261], ["Ga", 0.0002, 0.3325, 0.5265], ["N", 0.0, 0.5, 0.5121], ["N", 0.1667, 0.8333, 0.5121], ["N", 0.0, 0.0, 0.5121], ["N", 0.1667, 0.3333, 0.5121], ["N", 0.3333, 0.6667, 0.5121], ["N", 0.3333, 0.1667, 0.5121], ["N", 0.5, 0.5, 0.5121], ["N", 0.6667, 0.8333, 0.5121], ["N", 0.5, 0.0, 0.5121], ["N", 0.6667, 0.3333, 0.5121], ["N", 0.8333, 0.6667, 0.5121], ["N", 0.8333, 0.1667, 0.5121], ["Ga", 0.0, 0.5, 0.4718], ["Ga", 0.1667, 0.8333, 0.4718], ["Ga", 0.0, 0.0, 0.4718], ["Ga", 0.1667, 0.3333, 0.4718], ["Ga", 0.3333, 0.6667, 0.4718], ["Ga", 0.3333, 0.1667, 0.4718], ["Ga", 0.5, 0.5, 0.4718], ["Ga", 0.6667, 0.8333, 0.4718], ["Ga", 0.5, 0.0, 0.4718], ["Ga", 0.6667, 0.3333, 0.4718], ["Ga", 0.8333, 0.6667, 0.4718], ["Ga", 0.8333, 0.1667, 0.4718], ["N", 0.1667, 0.6667, 0.4586], ["N", 0.3333, 1.0, 0.4586], ["N", 0.1667, 0.1667, 0.4586], ["N", 0.3333, 0.5, 0.4586], ["N", 0.5, 0.8333, 0.4586], ["N", 0.5, 0.3333, 0.4586], ["N", 0.6667, 0.6667, 0.4586], ["N", 0.8333, 1.0, 0.4586], ["N", 0.6667, 0.1667, 0.4586], ["N", 0.8333, 0.5, 0.4586], ["N", 0.0, 0.8333, 0.4586], ["N", 1.0, 0.3333, 0.4586], ["Ga", 0.1667, 0.6667, 0.4182], ["Ga", 0.3333, 1.0, 0.4182], ["Ga", 0.1667, 0.1667, 0.4182], ["Ga", 0.3333, 0.5, 0.4182], ["Ga", 0.5, 0.8333, 0.4182], ["Ga", 0.5, 0.3333, 0.4182], ["Ga", 0.6667, 0.6667, 0.4182], ["Ga", 0.8333, 1.0, 0.4182], ["Ga", 0.6667, 0.1667, 0.4182], ["Ga", 0.8333, 0.5, 0.4182], ["Ga", 0.0, 0.8333, 0.4182], ["Ga", 1.0, 0.3333, 0.4182], ["N", 0.0, 0.5, 0.405], ["N", 0.1667, 0.8333, 0.405], ["N", 0.0, 0.0, 0.405], ["N", 0.1667, 0.3333, 0.405], ["N", 0.3333, 0.6667, 0.405], ["N", 0.3333, 0.1667, 0.405], ["N", 0.5, 0.5, 0.405], ["N", 0.6667, 0.8333, 0.405], ["N", 0.5, 0.0, 0.405], ["N", 0.6667, 0.3333, 0.405], ["N", 0.8333, 0.6667, 0.405], ["N", 0.8333, 0.1667, 0.405], ["Ga", 0.0, 0.5, 0.3646], ["Ga", 0.1667, 0.8333, 0.3646], ["Ga", 0.0, 0.0, 0.3646], ["Ga", 0.1667, 0.3333, 0.3646], ["Ga", 0.3333, 0.6667, 0.3646], ["Ga", 0.3333, 0.1667, 0.3646], ["Ga", 0.5, 0.5, 0.3646], ["Ga", 0.6667, 0.8333, 0.3646], ["Ga", 0.5, 0.0, 0.3646], ["Ga", 0.6667, 0.3333, 0.3646], ["Ga", 0.8333, 0.6667, 0.3646], ["Ga", 0.8333, 0.1667, 0.3646], ["N", 0.1667, 0.6667, 0.3514], ["N", 0.3333, 1.0, 0.3514], ["N", 0.1667, 0.1667, 0.3514], ["N", 0.3333, 0.5, 0.3514], ["N", 0.5, 0.8333, 0.3514], ["N", 0.5, 0.3333, 0.3514], ["N", 0.6667, 0.6667, 0.3514], ["N", 0.8333, 1.0, 0.3514], ["N", 0.6667, 0.1667, 0.3514], ["N", 0.8333, 0.5, 0.3514], ["N", 0.0, 0.8333, 0.3514], ["N", 1.0, 0.3333, 0.3514], ["H", 0.3333, 1.0, 0.3303], ["H", 0.1667, 0.1667, 0.3303], ["H", 0.3333, 0.5, 0.3303], ["H", 0.5, 0.8333, 0.3303], ["H", 0.6667, 0.6667, 0.3303], ["H", 0.6667, 0.1667, 0.3303], ["H", 0.8333, 0.5, 0.3303], ["H", 0.0, 0.8333, 0.3303], ["H", 1.0, 0.3333, 0.3303], ["Ga", 0.9987, 0.4978, 0.9985], ["Ga", 0.1679, 0.8317, 0.9988], ["Ga", 0.0007, 0.9979, 0.9986], ["Ga", 0.1625, 0.3244, 0.9982], ["Ga", 0.3305, 0.6636, 0.9987], ["Ga", 0.3292, 0.1647, 0.9976], ["Ga", 0.4993, 0.4985, 0.0063], ["Ga", 0.6614, 0.8285, 0.0005], ["Ga", 0.4975, 0.9948, 0.0002], ["Ga", 0.6697, 0.3361, 0.999], ["Ga", 0.8362, 0.6691, 0.0008], ["Ga", 0.833, 0.1653, 0.0061], ["N", 0.1651, 0.663, 0.0128], ["N", 0.3338, 0.0012, 0.0126], ["N", 0.1653, 0.1631, 0.0134], ["N", 0.3295, 0.495, 0.0126], ["N", 0.4961, 0.8286, 0.0141], ["N", 0.4993, 0.3303, 0.0127], ["N", 0.6671, 0.6649, 0.0142], ["N", 0.8314, 0.9965, 0.0129], ["N", 0.6655, 0.1665, 0.013], ["N", 0.8342, 0.5004, 0.0135], ["N", 0.0024, 0.8342, 0.0132], ["N", 0.0006, 0.3324, 0.0133], ["Ga", 0.1664, 0.6667, 0.0528], ["Ga", 0.3327, 0.0001, 0.0528], ["Ga", 0.1668, 0.1661, 0.053], ["Ga", 0.331, 0.4996, 0.0536], ["Ga", 0.4988, 0.8325, 0.0536], ["Ga", 0.4994, 0.3308, 0.0536], ["Ga", 0.6682, 0.6675, 0.0544], ["Ga", 0.8338, 0.9983, 0.0538], ["Ga", 0.6649, 0.1665, 0.0538], ["Ga", 0.8341, 0.5003, 0.0532], ["Ga", 0.0014, 0.834, 0.0531], ["Ga", 0.0019, 0.3354, 0.0538], ["N", 0.0, 0.5, 0.0668], ["N", 0.1667, 0.8333, 0.0668], ["N", 0.0, 0.0, 0.0668], ["N", 0.1667, 0.3333, 0.0668], ["N", 0.3333, 0.6667, 0.0668], ["N", 0.3333, 0.1667, 0.0668], ["N", 0.5, 0.5, 0.0668], ["N", 0.6667, 0.8333, 0.0668], ["N", 0.5, 0.0, 0.0668], ["N", 0.6667, 0.3333, 0.0668], ["N", 0.8333, 0.6667, 0.0668], ["N", 0.8333, 0.1667, 0.0668], ["Ga", 0.0, 0.5, 0.1072], ["Ga", 0.1667, 0.8333, 0.1072], ["Ga", 0.0, 0.0, 0.1072], ["Ga", 0.1667, 0.3333, 0.1072], ["Ga", 0.3333, 0.6667, 0.1072], ["Ga", 0.3333, 0.1667, 0.1072], ["Ga", 0.5, 0.5, 0.1072], ["Ga", 0.6667, 0.8333, 0.1072], ["Ga", 0.5, 0.0, 0.1072], ["Ga", 0.6667, 0.3333, 0.1072], ["Ga", 0.8333, 0.6667, 0.1072], ["Ga", 0.8333, 0.1667, 0.1072], ["N", 0.1667, 0.6667, 0.1204], ["N", 0.3333, 1.0, 0.1204], ["N", 0.1667, 0.1667, 0.1204], ["N", 0.3333, 0.5, 0.1204], ["N", 0.5, 0.8333, 0.1204], ["N", 0.5, 0.3333, 0.1204], ["N", 0.6667, 0.6667, 0.1204], ["N", 0.8333, 1.0, 0.1204], ["N", 0.6667, 0.1667, 0.1204], ["N", 0.8333, 0.5, 0.1204], ["N", 0.0, 0.8333, 0.1204], ["N", 1.0, 0.3333, 0.1204], ["Ga", 0.1667, 0.6667, 0.1608], ["Ga", 0.3333, 1.0, 0.1608], ["Ga", 0.1667, 0.1667, 0.1608], ["Ga", 0.3333, 0.5, 0.1608], ["Ga", 0.5, 0.8333, 0.1608], ["Ga", 0.5, 0.3333, 0.1608], ["Ga", 0.6667, 0.6667, 0.1608], ["Ga", 0.8333, 1.0, 0.1608], ["Ga", 0.6667, 0.1667, 0.1608], ["Ga", 0.8333, 0.5, 0.1608], ["Ga", 0.0, 0.8333, 0.1608], ["Ga", 1.0, 0.3333, 0.1608], ["N", 0.0, 0.5, 0.174], ["N", 0.1667, 0.8333, 0.174], ["N", 0.0, 0.0, 0.174], ["N", 0.1667, 0.3333, 0.174], ["N", 0.3333, 0.6667, 0.174], ["N", 0.3333, 0.1667, 0.174], ["N", 0.5, 0.5, 0.174], ["N", 0.6667, 0.8333, 0.174], ["N", 0.5, 0.0, 0.174], ["N", 0.6667, 0.3333, 0.174], ["N", 0.8333, 0.6667, 0.174], ["N", 0.8333, 0.1667, 0.174], ["Ga", 0.0, 0.5, 0.2144], ["Ga", 0.1667, 0.8333, 0.2144], ["Ga", 0.0, 0.0, 0.2144], ["Ga", 0.1667, 0.3333, 0.2144], ["Ga", 0.3333, 0.6667, 0.2144], ["Ga", 0.3333, 0.1667, 0.2144], ["Ga", 0.5, 0.5, 0.2144], ["Ga", 0.6667, 0.8333, 0.2144], ["Ga", 0.5, 0.0, 0.2144], ["Ga", 0.6667, 0.3333, 0.2144], ["Ga", 0.8333, 0.6667, 0.2144], ["Ga", 0.8333, 0.1667, 0.2144], ["N", 0.1667, 0.6667, 0.2276], ["N", 0.3333, 1.0, 0.2276], ["N", 0.1667, 0.1667, 0.2276], ["N", 0.3333, 0.5, 0.2276], ["N", 0.5, 0.8333, 0.2276], ["N", 0.5, 0.3333, 0.2276], ["N", 0.6667, 0.6667, 0.2276], ["N", 0.8333, 1.0, 0.2276], ["N", 0.6667, 0.1667, 0.2276], ["N", 0.8333, 0.5, 0.2276], ["N", 0.0, 0.8333, 0.2276], ["N", 1.0, 0.3333, 0.2276], ["H", 0.3333, 1.0, 0.2486], ["H", 0.1667, 0.1667, 0.2486], ["H", 0.3333, 0.5, 0.2486], ["H", 0.5, 0.8333, 0.2486], ["H", 0.6667, 0.6667, 0.2486], ["H", 0.6667, 0.1667, 0.2486], ["H", 0.8333, 0.5, 0.2486], ["H", 0.0, 0.8333, 0.2486], ["H", 1.0, 0.3333, 0.2486], ["O", 0.2377, 0.3078, 0.909], ["O", 0.0507, 0.0957, 0.8425], ["O", 0.5111, 0.1079, 0.6674], ["Sr", 0.7424, 0.5682, 0.7134], ["Hf", 0.678, 0.4803, 0.8177], ["Sr", 0.1606, 0.4793, 0.9308], ["O", 0.0824, 0.8615, 0.7262], ["O", 0.1885, 0.1721, 0.7282], ["Hf", 0.6205, 0.2644, 0.7685], ["O", 0.7668, 0.0522, 0.6696], ["O", 0.3582, 0.967, 0.8246], ["O", 0.5573, 0.762, 0.7647], ["Hf", 0.1573, 0.4913, 0.7735], ["Hf", 0.0953, 0.2213, 0.875], ["N", 0.9589, 0.2896, 0.8717], ["O", 0.1781, 0.6849, 0.7792], ["O", 0.5047, 0.4976, 0.6167], ["Sr", 0.0515, 0.1321, 0.7673], ["Sr", 0.177, 0.7203, 0.8293], ["O", 0.9796, 0.4794, 0.9612], ["O", 0.9553, 0.5725, 0.7296], ["O", 0.6706, 0.9586, 0.9177], ["O", 0.1371, 0.4878, 0.8171], ["N", 0.3055, 0.2142, 0.6756], ["Hf", 0.0101, 0.8454, 0.6439], ["O", 0.6961, 0.7527, 0.6973], ["O", 0.6988, 0.3011, 0.8096], ["Hf", 0.7816, 0.1127, 0.8901], ["Hf", 0.8117, 0.954, 0.6978], ["Hf", 0.252, 0.3458, 0.7037], ["O", 0.8541, 0.6821, 0.6195], ["O", 0.9907, 0.9852, 0.6189], ["O", 0.1934, 0.904, 0.669], ["Sr", 0.2614, 0.1255, 0.8172], ["N", 0.39, 0.6884, 0.8468], ["O", 0.29, 0.3534, 0.8548], ["Hf", 0.327, 0.4967, 0.8279], ["Sr", 0.2404, 0.607, 0.6491], ["Hf", 0.3548, 0.3441, 0.64], ["N", 0.2911, 0.7724, 0.7119], ["O", 0.1416, 0.2997, 0.9615], ["O", 0.8659, 0.6368, 0.8262], ["Sr", 0.9, 0.249, 0.8179], ["Sr", 0.8843, 0.8855, 0.8227], ["Hf", 0.1819, 0.8255, 0.9226], ["O", 0.8641, 0.0212, 0.736], ["O", 0.5154, 0.6895, 0.9072], ["O", 0.4756, 0.8351, 0.6648], ["O", 0.8361, 0.6736, 0.9631], ["O", 0.9856, 0.9722, 0.6771], ["N", 0.3552, 0.1866, 0.6173], ["O", 0.7164, 0.5137, 0.9114], ["Sr", 0.8396, 0.4596, 0.8764], ["Sr", 0.5087, 0.1548, 0.933], ["O", 0.4737, 0.4148, 0.7169], ["O", 0.5241, 0.5319, 0.8153], ["Hf", 0.1517, 0.1458, 0.9368], ["O", 0.9712, 0.0843, 0.9059], ["O", 0.0606, 0.2728, 0.6912], ["O", 0.6563, 0.2971, 0.7261], ["O", 0.5817, 0.0601, 0.7692], ["Sr", 0.8124, 0.8434, 0.9293], ["Sr", 0.4902, 0.4679, 0.8903], ["O", 0.6976, 0.486, 0.7737], ["Hf", 0.6229, 0.9785, 0.6379], ["Sr", 0.9198, 0.3451, 0.7163], ["Sr", 0.9624, 0.6941, 0.7709], ["Hf", 0.1741, 0.0308, 0.7012], ["O", 0.1668, 0.8603, 0.6177], ["O", 0.6416, 0.8007, 0.9639], ["O", 0.1816, 0.8272, 0.9619], ["O", 0.9198, 0.6934, 0.6731], ["Sr", 0.296, 0.9395, 0.7603], ["Sr", 0.4565, 0.6765, 0.7149], ["Sr", 0.5433, 0.1475, 0.852], ["O", 0.6131, 0.9453, 0.7171], ["O", 0.6858, 0.2212, 0.8961], ["O", 0.0122, 0.6369, 0.9132], ["Hf", 0.8356, 0.5245, 0.9423], ["N", 0.4669, 0.9771, 0.6153], ["O", 0.3737, 0.0667, 0.7149], ["O", 0.1894, 0.0037, 0.9142], ["O", 0.6495, 0.8355, 0.618], ["O", 0.7911, 0.1518, 0.6171], ["O", 0.6098, 0.3921, 0.8547], ["O", 0.1976, 0.3444, 0.619], ["O", 0.2525, 0.3825, 0.7905], ["Hf", 0.4525, 0.9436, 0.6971], ["O", 0.9724, 0.3346, 0.7675], ["O", 0.0759, 0.9411, 0.7908], ["N", 0.3645, 0.8421, 0.9083], ["O", 0.3372, 0.6563, 0.9612], ["O", 0.9962, 0.9995, 0.9613], ["Hf", 0.4987, 0.8222, 0.9411], ["O", 0.0421, 0.5147, 0.6172], ["Sr", 0.4611, 0.4619, 0.7651], ["Hf", 0.5022, 0.2694, 0.6955], ["Hf", 0.6843, 0.959, 0.7579], ["Sr", 0.9905, 0.1769, 0.6457], ["O", 0.6779, 0.3497, 0.9615], ["Hf", 0.4905, 0.8112, 0.8797], ["Sr", 0.6506, 0.6555, 0.6503], ["O", 0.512, 0.9854, 0.963], ["O", 0.2522, 0.4711, 0.737], ["O", 0.0434, 0.5307, 0.6786], ["O", 0.4333, 0.219, 0.777], ["O", 0.7994, 0.0105, 0.7935], ["O", 0.3555, 0.4891, 0.6706], ["Hf", 0.3513, 0.0312, 0.6386], ["Hf", 0.0866, 0.7007, 0.7014], ["N", 0.6535, 0.9897, 0.8591], ["Sr", 0.528, 0.8837, 0.8124], ["Sr", 0.854, 0.4763, 0.6465], ["O", 0.3238, 0.1777, 0.9601], ["O", 0.6281, 0.4221, 0.6697]]}, "definitions": "The barrier for holes is the channel's valence edge less the insulator's, and that for electrons is the insulator's conduction edge less the channel's. By our own rule, the glass's valence edge passes over one filled level for every 20 anions, which in oxides usually puts it 0.2 to 0.7 eV under the highest, and with nitrogen can put it further. Its conduction edge passes over up to as many empty levels that are spread over fewer than ten atoms.", "run_times": ["r²SCAN and HSE06 on the channel's crystal (4 atoms): 11 s on 16 vCPUs (Intel Xeon).", "melt, quench and vibrations of the glass with PET-MAD, 6 runs (102 atoms): 2,044 to 2,172 s each on 4 vCPUs (AMD EPYC).", "r²SCAN relaxation of the glass in the DFT code, 6 runs (102 atoms): 205 to 390 s each on 16 vCPUs (AMD EPYC, Intel Xeon).", "levels of the glass in the DFT code, once with HSE06 and twice with dielectric-dependent PBE0, 6 runs (102 atoms): 421 to 715 s each on 16 vCPUs (AMD EPYC).", "melt and quench of the insulator on the channel with PET-MAD, 10 runs (283 atoms): 630 to 1,562 s each on 16 vCPUs (AMD EPYC).", "r²SCAN relaxation of the stack in the DFT code, 10 runs (373 atoms): 557 to 1,647 s each on 16 vCPUs (Intel Xeon)."]}